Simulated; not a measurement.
{"formula": "GeB4O7", "space_group": "Pmn2_1", "property": "large polarons", "method": {"name": "r²SCAN, by Fröhlich's model and Feynman's solution of it, from the band masses, the Born charges and the vibrations at Γ", "program": "dft", "known_error": "In our tests on six simple semiconductors and halides, the electrons' coupling lay within 20% of the value that follows from measurements in five (listed by Devreese, arXiv:cond-mat/0004497) and was half of it in CuCl (whose measured phonon we took from memory), and holes, edges of d or f bands and compounds of Pb, Bi or Po weren't tested."}, "notes": ["Masses are in electron masses, at the polar phonons' energy from each band edge, and α is the Fröhlich coupling. The model leaves out short-range forces, which can trap a carrier whatever its α.", "Here k is in the reciprocal vectors of the cell that is given.", "The remaining notes are on the crystal's structure and ground state.", "The gap in r²SCAN is typically 20 to 30% too narrow, by our tests."], "structure": {"cell": {"a": 10.705, "b": 4.404, "c": 4.212}, "sites": [["Ge", "2a", 0, 0.1745, 0], ["B", "4b", 0.1227, 0.6724, 0.3801], ["B", "4b", 0.2496, 0.8264, 0.8468], ["O", "2a", 0, 0.7861, 0.2727], ["O", "4b", 0.135, 0.3509, 0.2941], ["O", "4b", 0.1413, 0.7128, 0.7086], ["O", "4b", 0.2215, 0.8655, 0.2027]], "relaxed_in": "r²SCAN", "starting_structure": "a calculated one from the Alexandria database"}, "values": {"electron_frohlich_coupling": 2.46, "electron_polaron_binding_meV": 213, "electron_polaron_mass_m_e": 1.5, "hole_frohlich_coupling": 3.65, "hole_polaron_binding_meV": 322, "hole_polaron_mass_m_e": 5.1, "mean_longitudinal_polar_phonon_meV": 84}, "ground_state": {"method": "r²SCAN", "program": "dft", "energy_above_hull_meV_per_atom": 33, "magnetic_order": "none"}, "notes_on_the_results": {"notes": ["ε∞ is 3.52 and ε₀ is 10.6, and 1/ε∞ − 1/ε₀, as a mean over directions, is 0.188. The longitudinal polar modes that screen most lie between 26 and 165 meV. One mean stands for them only roughly.", "Electrons, at Γ: the conductivity mass is 0.93, and α uses ⟨√m⟩² = 0.90. Summed over the polar modes, α is 2.46, and with a mean phonon of 84 meV the length √(ħ/2mω) is 7.1 Å. The polaron is bound by 213 meV, and its mass is 1.5.", "Holes, at the zone-boundary point k = (0, 0.5, 0): the conductivity mass is 2.2, and α uses ⟨√m⟩² = 2.0. Summed over the polar modes, α is 3.65, and with a mean phonon of 84 meV the length √(ħ/2mω) is 4.8 Å. The polaron is bound by 322 meV, and its mass is 5.1. So heavy a carrier, with so short a length, may really be a small polaron, which this model doesn't describe. The band is no ellipsoid, and by a rough estimate its warping could change the polaron's mass by a tenth to a fifth.", "Each band within 0.12 eV of an edge is calculated out to 0.4 Å⁻¹ from it, and interpolated smoothly between the calculated directions. The conductivity mass is from the carriers' mean squared speed in those bands, by Boltzmann's weights. Their kT is set to two fifths of the phonons' energy, so that a parabolic band's current would be carried at that energy.", "For the coupling and the range of masses, a band is taken as a parabola in each direction, which understates α and the polaron's mass where it flattens further out. Where it doesn't reach the phonons' energy, the parabola is fitted where it comes nearest to that, and is rough. In the coupling, a split-off band counts by its Boltzmann factor at 300 K, or is left out if it's over 0.04 eV away and flat in some direction. A polaron's mass is the conductivity mass times the factor that Feynman's whole solution gives for the ellipsoid that best fits its band."]}, "run_times": {"this_property": ["r²SCAN DFPT Γ-point phonons, permittivity and Born charges with their ground state (24 atoms, 60 k-points, further k-points of its own for the field's response): 32 s on 16 vCPUs (AMD EPYC).", "r²SCAN single point with band energies, 2 runs (24 atoms, 60 k-points, bands at 56 k-points): 8 s each on 16 vCPUs (AMD EPYC).", "Together these used 13 vCPU-minutes."]}}